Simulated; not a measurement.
{"formula": "BaCr4Sb2O12", "space_group": "I4/m", "property": "band gap and magnetic moments under pressure", "method": {"name": "r²SCAN+U (U = 1 eV on Cr), from cells of slightly less and more volume with the shape and atoms relaxed, at 0 K", "program": "dft", "known_error": "In our tests of r²SCAN on nine mostly stiff crystals without moments, the gap's dE/d ln V was on average 1.0 eV from the measured one and its dE/dP 7 meV per GPa, though a soft crystal's error per GPa can be many times that, and those tests say nothing of a magnet's slopes."}, "notes": ["The slopes leave out spin–orbit coupling, which can change them.", "The remaining notes are on the crystal's structure and ground state.", "In our tests on oxides, the gap in r²SCAN with a U missed measured ones by 0.5 eV on average, and was about as often too wide as too narrow.", "r²SCAN+U can choose the wrong magnetic order, or give one to a crystal that really has none."], "caution": "Some of these results are doubtful; see the notes after them.", "values": {"gap_slope_with_pressure_meV_per_GPa": 20.6, "gap_slope_with_log_volume_eV": -3.03, "least_direct_gap_slope_with_log_volume_eV": -2.92, "log_moment_slope_with_log_volume": 0.2, "hydrostatic_bulk_modulus_GPa": 147}, "structure": {"cell": {"a": 10.101, "c": 9.059}, "sites": [["Ba", "4e", 0, 0, 0.2191], ["Cr", "16i", 0.1506, 0.3322, 0.1654], ["Sb", "8h", 0.1643, 0.6482, 0], ["O", "8h", 0.1528, 0.1969, 0], ["O", "8h", 0.1608, 0.4562, 0], ["O", "16i", 0.0424, 0.6681, 0.1682], ["O", "16i", 0.1529, 0.2014, 0.3345]], "relaxed_in": "r²SCAN+U (U = 1 eV on Cr)", "starting_structure": "a guess, made by putting other elements into another crystal's structure, and relaxing or resizing it with learned potentials"}, "ground_state": {"method": "r²SCAN+U", "program": "dft", "energy_above_hull_meV_per_atom": 0, "band_gap_eV": 3.22, "band_gap_with_spin_orbit_eV": 3.22, "magnetic_order": "antiferromagnetic"}, "notes_on_the_results": {"notes": ["With 2% less and more volume (steps of 0.02 in ln V), and the shape and atoms relaxed, in the same magnetic order, the pressure changes by +3.06 and −2.81 GPa, which is a bulk modulus of 147 GPa. Each 1% of volume changes a by 0.38% and c by 0.23%.", "The r²SCAN+U gap changes by +60 meV when squeezed and by −61 meV when stretched, so dE/d ln V is −3.03 eV and dE/dP is 20.6 meV per GPa.", "The least direct gap changes by +57 meV when squeezed and by −60 meV when stretched, so its dE/d ln V is −2.92 eV and its dE/dP is 19.9 meV per GPa.", "The integral of the spin density's size, which is 0.64 μB per atom, changes by −0.39% when squeezed and by +0.40% when stretched, so d ln m/d ln V is 0.20.", "In this method a strain lowers the structure's energy, so it is mechanically unstable, and these results are for it with its symmetry kept.", "The remaining notes are on the crystal's structure and ground state.", "In rougher runs, whose k-points may differ, another magnetic order lies only 2.0 meV per Cr above the one that is given, and has a gap in r²SCAN+U that is about 0.4 eV narrower."]}, "run_times": {"this_property": ["r²SCAN+U relaxation in a fixed cell, 5 runs (76 atoms, 54 k-points, spin-polarised): from 52 s (2 steps) to 4.6 min (5 steps) on 16 vCPUs, summing to 13 min.", "r²SCAN+U single point with band energies, 3 runs (76 atoms, 54 k-points, bands at 18 k-points, spin-polarised): 1.8 to 3.5 min each on 16 vCPUs (Intel Xeon), summing to 7.7 min.", "Together these used 5.5 vCPU-hours."]}}